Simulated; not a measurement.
{"formula": "As2S5", "space_group": "Fdd2", "property": "second-order optical susceptibility", "method": {"name": "r²SCAN perturbation theory to third order, for the electrons at low frequency with the ions held, on the structure from r²SCAN+rVV10", "program": "The DFT code, with our own scripts for the figures over directions", "known_error": "In our tests on 17 crystals with gaps over 1.5 eV in r²SCAN, a main entry was typically 15% from the one measured with infrared light and at worst 3 times it, in NaNO₂, and small entries were far rougher."}, "notes": ["The response has local fields but no excitons, and keeps r²SCAN's own gap, which is about 2.4 eV on its k-mesh, though a mesh can miss the band edges.", "d is half of χ⁽²⁾, in Voigt's notation with x, y and z along a, b and c. Symmetry, and Kleinman's at low frequency, gives the entries that aren't listed, and all change sign in the inverted crystal.", "A powder's d is Kurtz and Perry's root mean square over orientations, which ignores phase matching. The largest d is a size, without its sign.", "The remaining notes are on the crystal's structure and ground state.", "The gap in r²SCAN+rVV10 is typically 20 to 30% too narrow, by our tests."], "values": {"powder_d_pm_per_V": 6.68, "largest_d_with_pump_and_harmonic_polarised_alike_pm_per_V": 11.9, "light_polarised_for_that_d": "at θ = 55° from z and φ = 0° from x", "d_pm_per_V": {"d31": 10.4, "d33": -0.83, "d32": 0.07}, "refractive_indices_for_light_polarised": {"along a": 2.25, "along b": 2.648, "along c": 2.026}, "miller_ratio_pm_per_V": 0.079}, "measured": ["Measured on As2S5 (amorphous): refractive index 2.2 (at 633 nm)."], "structure": {"cell": {"a": 10.82, "b": 22.8, "c": 6.249}, "sites": [["As", "16b", 0.0808, 0.0623, 0], ["S", "8a", 0, 0, 0.2463], ["S", "16b", 0.0248, 0.1501, 0.1467], ["S", "16b", 0.0815, 0.4423, 0.2496]], "relaxed_in": "r²SCAN+rVV10", "starting_structure": "a calculated one from the Open Quantum Materials Database"}, "ground_state": {"method": "r²SCAN+rVV10", "program": "dft", "energy_above_hull_meV_per_atom": 65, "magnetic_order": "none"}, "notes_on_the_results": {"notes": ["Miller's ratio is the powder's d over the cube of the mean linear susceptibility. The run bounds its own numerical error at 0.04 pm/V in an entry of d."]}, "run_times": {"this_property": ["r²SCAN DFPT Raman tensors and χ⁽²⁾ with their ground state (14 atoms, 4×4×4 k-mesh, further k-points of its own for the field's response): 2.1 min on 16 vCPUs (AMD EPYC)."]}}